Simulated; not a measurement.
{"material": "amorphous Sn₆₄Ga₂₀Si₁₆ oxide", "family": "amorphous oxide semiconductors", "design": {"base": "Sn", "second": "Si", "second_percent": 16, "third": "Ga", "third_percent": 20, "fourth": null, "fourth_percent": 0}, "nominal_atomic_percent": {"Ga": 6.9, "O": 65.52, "Si": 5.52, "Sn": 22.07}, "method": "One cell of this glass, which learned potentials quenched from the melt and DFT then relaxed. One cell's values scatter about the glass's. Springs kept the hot anions from pairing. So fast a quench leaves more disorder than a real glass has, and the composition may really crystallise or unmix. VASP then calculated the cells in r²SCAN+rVV10 at one k-point, without spin. A cell counts as relaxed if no force is over 0.15 eV/Å. A learned potential proposes how the ions follow a strain or a field, and directions in which it slides are pinned. That can leave one cell's modulus a fifth too high. The moduli are Voigt's averages, an upper bound. Neighbours are counted within 1.32 times the cation's usual distance to its three nearest anions, and their means are over the cations. The mean bond length averages each kind of bond's median. The formation energy is from the elements' crystals and molecules, whose runs had their own cutoff and k-meshes, with no correction. The electrons' responses are plain r²SCAN's. The spectrum is of independent electrons on a finer mesh, with the empty bands raised by HSE06's shift. Tauc's line is fitted where α is 30,000 to 200,000 per cm, and no gap is given where it ends well below the cells' lowest transitions. The index is at 633 nm, from ε∞ in a finite field, with that spectrum's dispersion.", "check_against_measurements": {"summary": "Against measurements on dense films and bulk glasses of oxides and oxynitrides, this method's mean error, and its root-mean-square error in a change, were: density 1% low and 5% (45 cases); Young's modulus 18% low and 21% (29 cases); index 1% high and 3% (34 cases); dielectric constant κ 3% low and 37% (76 cases); Tauc gap 13% low and 23% (31 cases, and 1 with no value). Over amorphous materials of all sorts, they were 1% high and 2% for 50 bond lengths, and 1% high and 13% for 53 coordination numbers. No formation energy or thermal conductivity was compared.", "properties": {"density": {"bar": "met", "least_change_taken_as_resolved": "12%"}, "Young's modulus": {"bar": "missed, with an error in a change of 21% (23% among films), against a bar of 11% and 64% for predicting no change", "least_change_taken_as_resolved": "26%"}, "refractive index": {"bar": "missed, with an error in a change of 4.1% among films, against a bar of 3.5% and 19% for predicting no change", "least_change_taken_as_resolved": "7%"}, "dielectric constant κ": {"bar": "missed, with an error in a change of 37% (45% among films), against a bar of 15% and 90% for predicting no change", "least_change_taken_as_resolved": "57%"}, "mean bond length": {"bar": "missed, with an error in a change of 2.7% among films, against a bar of 2% and 22% for predicting no change", "least_change_taken_as_resolved": "4%"}, "mean coordination number": {"bar": "missed, with an error in a change of 13% (15% among films), against a bar of 10% and 69% for predicting no change", "least_change_taken_as_resolved": "17%"}}}, "atoms_in_the_cell": {"Ga": 8, "O": 66, "Si": 5, "Sn": 22}, "density_g_per_cm3": 5.484, "youngs_modulus_gpa": 109.199, "mean_coordination": 5.171, "mean_bond_length_angstrom": 1.984, "formation_energy_ev_per_atom": -1.923, "bulk_modulus_gpa": 86.355, "shear_modulus_gpa": 42.35, "failures": [], "structure_from_the_learned_potential": {"cubic_cell_side_angstrom": 10.99, "positions_angstrom": {"Ga": [[3.571, 0.966, 6.126], [7.002, 1.874, 8.038], [9.233, 5.203, 2.173], [4.432, 2.708, 3.394], [1.069, 0.259, 8.001], [4.695, 3.772, 7.401], [10.064, 5.493, 5.468], [8.654, 10.944, 0.957]], "O": [[2.549, 7.31, 1.592], [1.727, 0.044, 3.078], [8.244, 3.511, 4.72], [4.852, 8.887, 2.055], [6.841, 5.523, 5.566], [3.297, 9.215, 3.945], [0.929, 4.792, 1.272], [9.357, 5.589, 0.384], [10.97, 8.831, 4.075], [2.396, 6.664, 7.959], [5.773, 9.379, 10.29], [0.957, 4.189, 5.219], [2.239, 6.095, 3.909], [5.011, 5.149, 8.488], [10.368, 0.941, 7.471], [6.485, 3.329, 6.939], [2.388, 9.911, 0.753], [4.483, 0.665, 0.51], [3.387, 8.021, 10.163], [7.905, 1.555, 0.297], [3.946, 2.075, 7.585], [0.453, 6.572, 6.164], [6.198, 8.676, 4.988], [10.487, 10.938, 0.209], [0.721, 7.907, 0.057], [8.692, 9.833, 5.121], [7.55, 5.53, 2.676], [3.16, 4.437, 6.468], [2.799, 2.281, 5.098], [5.553, 3.263, 1.942], [6.945, 10.552, 1.784], [1.81, 1.981, 0.853], [4.236, 7.014, 5.315], [10.333, 8.976, 6.609], [3.75, 10.322, 8.783], [10.495, 3.841, 9.784], [4.794, 10.696, 6.003], [1.757, 1.192, 9.326], [1.197, 2.825, 7.352], [7.567, 8.336, 2.903], [6.426, 6.843, 0.28], [4.885, 8.139, 8.025], [10.363, 5.358, 3.592], [1.846, 0.098, 6.282], [4.029, 2.967, 10.402], [9.559, 4.508, 6.878], [10.468, 7.091, 9.079], [6.819, 3.982, 10.824], [8.989, 7.133, 5.055], [9.615, 0.464, 2.536], [8.79, 9.699, 8.911], [1.962, 5.012, 9.956], [5.271, 6.22, 3.01], [0.762, 9.552, 8.788], [5.399, 3.466, 4.721], [4.518, 0.877, 3.391], [2.972, 3.68, 2.666], [4.083, 5.35, 0.435], [8.524, 2.583, 8.826], [0.047, 2.509, 3.234], [9.03, 3.38, 1.773], [5.83, 1.476, 9.362], [7.39, 1.096, 4.049], [2.214, 8.499, 6.218], [8.674, 9.085, 0.494], [7.397, 0.588, 6.869]], "Si": [[4.567, 9.06, 9.329], [9.753, 8.569, 5.099], [6.797, 3.91, 5.379], [2.007, 3.307, 6.067], [2.26, 8.353, 0.443]], "Sn": [[10.279, 3.018, 7.891], [8.725, 3.423, 10.722], [2.461, 6.275, 5.902], [8.952, 10.504, 7.17], [8.938, 2.177, 3.416], [0.482, 0.951, 1.794], [10.213, 9.116, 10.165], [1.134, 4.363, 3.237], [5.906, 2.114, 0.302], [7.069, 10.166, 3.82], [6.655, 8.655, 0.957], [2.645, 3.791, 0.6], [0.157, 5.747, 10.506], [3.707, 7.378, 3.156], [3.697, 1.172, 9.534], [5.966, 5.234, 1.295], [4.506, 8.797, 6.171], [0.753, 7.868, 7.697], [1.566, 9.83, 4.713], [3.654, 6.031, 9.505], [3.717, 10.617, 2.12], [6.943, 6.86, 4.138]]}}, "structure_relaxed_by_dft": {"cubic_cell_side_angstrom": 10.975, "positions_angstrom": {"Ga": [[3.582, 0.966, 6.097], [6.991, 1.855, 8.041], [9.229, 5.212, 2.161], [4.418, 2.699, 3.41], [1.062, 0.262, 7.966], [4.702, 3.766, 7.384], [10.036, 5.478, 5.457], [8.646, 10.923, 0.972]], "O": [[2.555, 7.288, 1.582], [1.725, 0.072, 3.075], [8.248, 3.524, 4.717], [4.859, 8.869, 2.072], [6.823, 5.522, 5.569], [3.258, 9.194, 3.907], [0.925, 4.822, 1.267], [9.336, 5.583, 0.363], [10.953, 8.812, 4.047], [2.416, 6.681, 7.945], [5.773, 9.39, 10.298], [0.961, 4.189, 5.213], [2.228, 6.087, 3.899], [5.021, 5.142, 8.479], [10.339, 0.934, 7.41], [6.506, 3.326, 6.947], [2.375, 9.899, 0.766], [4.445, 0.677, 0.533], [3.395, 8.026, 10.157], [7.902, 1.548, 0.301], [3.955, 2.061, 7.57], [0.445, 6.552, 6.166], [6.176, 8.653, 4.996], [10.477, 10.935, 0.205], [0.721, 7.893, 0.055], [8.662, 9.816, 5.104], [7.541, 5.525, 2.669], [3.154, 4.431, 6.468], [2.822, 2.295, 5.063], [5.55, 3.252, 1.955], [6.923, 10.558, 1.79], [1.744, 2.032, 0.803], [4.219, 6.999, 5.313], [10.322, 8.963, 6.579], [3.755, 10.314, 8.758], [10.501, 3.829, 9.769], [4.787, 10.657, 5.956], [1.744, 1.184, 9.312], [1.199, 2.796, 7.33], [7.556, 8.335, 2.906], [6.409, 6.838, 0.27], [4.908, 8.122, 8.039], [10.356, 5.362, 3.583], [1.84, 0.12, 6.243], [4.023, 2.971, 10.386], [9.541, 4.482, 6.871], [10.453, 7.078, 9.057], [6.819, 3.969, 10.816], [8.968, 7.117, 5.037], [9.61, 0.463, 2.549], [8.786, 9.681, 8.906], [1.965, 5.021, 9.926], [5.261, 6.2, 3.009], [0.759, 9.543, 8.77], [5.391, 3.452, 4.746], [4.537, 0.855, 3.41], [2.965, 3.669, 2.649], [4.083, 5.352, 0.431], [8.529, 2.557, 8.823], [0.05, 2.512, 3.241], [9.033, 3.375, 1.767], [5.818, 1.461, 9.37], [7.383, 1.115, 4.066], [2.203, 8.504, 6.203], [8.67, 9.06, 0.505], [7.338, 0.527, 6.89]], "Si": [[4.574, 9.06, 9.33], [9.729, 8.556, 5.071], [6.798, 3.907, 5.388], [2.011, 3.297, 6.051], [2.259, 8.342, 0.443]], "Sn": [[10.275, 3.005, 7.886], [8.724, 3.407, 10.709], [2.446, 6.255, 5.893], [8.926, 10.468, 7.157], [8.933, 2.179, 3.416], [0.481, 0.965, 1.785], [10.208, 9.111, 10.159], [1.135, 4.363, 3.227], [5.9, 2.099, 0.321], [7.01, 10.17, 3.831], [6.657, 8.641, 0.969], [2.64, 3.809, 0.588], [0.155, 5.744, 10.48], [3.698, 7.356, 3.154], [3.682, 1.178, 9.526], [5.962, 5.224, 1.291], [4.494, 8.765, 6.193], [0.751, 7.859, 7.683], [1.55, 9.821, 4.696], [3.667, 6.038, 9.486], [3.714, 10.588, 2.134], [6.932, 6.852, 4.134]]}}, "run_times": ["melt and quench on the learned potential PET-MAD-S 1.6 (with VASP's single points, to correct its pressure), 6 runs (99 to 101 atoms): 2,980 to 5,884 s each on 16 vCPUs (AMD EPYC).", "r²SCAN+rVV10 relaxation in VASP, 6 runs (99 to 101 atoms): 584 to 3,655 s each on 16 vCPUs (AMD EPYC, Intel Xeon).", "r²SCAN response to a field in VASP, 4 runs (99 to 101 atoms): 2,026 to 2,422 s each on 16 vCPUs (AMD EPYC, Intel Xeon).", "r²SCAN+rVV10 force constants in VASP, 4 runs (99 to 101 atoms): 1,185 to 1,589 s each on 16 vCPUs (AMD EPYC, Intel Xeon).", "r²SCAN+rVV10 elastic constants in VASP, 6 runs (99 to 101 atoms): 1,920 to 3,253 s each on 16 vCPUs (AMD EPYC, Intel Xeon).", "HSE06 levels in VASP, 4 runs (99 to 101 atoms): 315 to 404 s each on 16 vCPUs (AMD EPYC).", "r²SCAN optical spectrum in VASP, 4 runs (99 to 101 atoms): 1,455 to 1,873 s each on 16 vCPUs (AMD EPYC, Intel Xeon)."]}